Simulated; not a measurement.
{"formula": "ZnAlON", "space_group": "Pmc2_1", "property": "shifts of the vibrations at Γ with pressure", "method": {"name": "harmonic modes at Γ, from force constants by perturbation theory in r²SCAN, in cells with 2% less and more volume, with the shape and atoms relaxed", "program": "The DFT code, with our own scripts for the modes and their slopes", "known_error": "In our tests on 14 insulators without moments, half of 62 measured slopes, all under 10 cm⁻¹ per GPa, were met within 0.4, and nine in ten within 1.1."}, "notes": ["A Grüneisen parameter is −d ln ν/d ln V, and a slope is that times the frequency over the bulk modulus, both at zero pressure and 0 K.", "In our tests, two codes' Grüneisen parameters differed by up to 0.15 for lines above 170 cm⁻¹, and mostly by up to 0.4 for those from 90 to 150, and none under 90 was compared. For a line near 90 cm⁻¹ that pressure softens fast, they were −5.9 and −4.4.", "Polar modes are taken at their transverse frequencies.", "The remaining notes are on the crystal's structure and ground state.", "The gap of an oxide of Zn, Cd, In or tetravalent Sn in r²SCAN is often half the real one."], "values": {"highest_mode_slope_cm-1_per_GPa": 6.8, "highest_mode_gruneisen_parameter": 1.52, "least_gruneisen_parameter_of_modes_from_50_cm-1": -0.68, "modes": [{"frequency_cm-1": 106, "symmetry": "A2", "allowed_in": "Raman", "gruneisen_parameter": 1.0, "slope_cm-1_per_GPa": 0.6, "kinetic_energy_and_motion": "Zn 98%"}, {"frequency_cm-1": 138, "symmetry": "A1", "allowed_in": "Raman and infrared", "gruneisen_parameter": -0.3, "slope_cm-1_per_GPa": -0.2, "kinetic_energy_and_motion": "Zn 75%"}, {"frequency_cm-1": 174, "symmetry": "B1", "allowed_in": "Raman and infrared", "gruneisen_parameter": 1.99, "slope_cm-1_per_GPa": 2.0, "kinetic_energy_and_motion": "Zn 46%, Al 30%"}, {"frequency_cm-1": 177, "symmetry": "B2", "allowed_in": "Raman and infrared", "gruneisen_parameter": 0.52, "slope_cm-1_per_GPa": 0.5, "kinetic_energy_and_motion": "Zn 84%"}, {"frequency_cm-1": 190, "symmetry": "A2", "allowed_in": "Raman", "gruneisen_parameter": -0.68, "slope_cm-1_per_GPa": -0.7, "kinetic_energy_and_motion": "Al 67%, N 33%"}, {"frequency_cm-1": 258, "symmetry": "A1", "allowed_in": "Raman and infrared", "gruneisen_parameter": 1.0, "slope_cm-1_per_GPa": 1.5, "kinetic_energy_and_motion": "Zn 42%, Al 36%, O 20%"}, {"frequency_cm-1": 312, "symmetry": "B2", "allowed_in": "Raman and infrared", "gruneisen_parameter": 1.55, "slope_cm-1_per_GPa": 2.8, "kinetic_energy_and_motion": "Zn 45%, O 27%, Al 25%"}, {"frequency_cm-1": 329, "symmetry": "A2", "allowed_in": "Raman", "gruneisen_parameter": 2.06, "slope_cm-1_per_GPa": 3.9, "kinetic_energy_and_motion": "O 98%"}, {"frequency_cm-1": 368, "symmetry": "A1", "allowed_in": "Raman and infrared", "gruneisen_parameter": 1.15, "slope_cm-1_per_GPa": 2.5, "kinetic_energy_and_motion": "Al 40%, O 25%, Zn 22%"}, {"frequency_cm-1": 374, "symmetry": "B1", "allowed_in": "Raman and infrared", "gruneisen_parameter": 1.13, "slope_cm-1_per_GPa": 2.5, "kinetic_energy_and_motion": "O 78%, Al 16%"}, {"frequency_cm-1": 419, "symmetry": "B2", "allowed_in": "Raman and infrared", "gruneisen_parameter": 0.78, "slope_cm-1_per_GPa": 1.9, "kinetic_energy_and_motion": "Al 41%, O 32%"}, {"frequency_cm-1": 517, "symmetry": "A1", "allowed_in": "Raman and infrared", "gruneisen_parameter": 1.48, "slope_cm-1_per_GPa": 4.4, "kinetic_energy_and_motion": "O 57%, Al 34%; stretches Al–O"}, {"frequency_cm-1": 547, "symmetry": "A1", "allowed_in": "Raman and infrared", "gruneisen_parameter": 1.06, "slope_cm-1_per_GPa": 3.4, "kinetic_energy_and_motion": "N 69%, Al 19%"}, {"frequency_cm-1": 561, "symmetry": "B2", "allowed_in": "Raman and infrared", "gruneisen_parameter": 0.92, "slope_cm-1_per_GPa": 3.0, "kinetic_energy_and_motion": "Al 50%, N 38%"}, {"frequency_cm-1": 607, "symmetry": "B2", "allowed_in": "Raman and infrared", "gruneisen_parameter": 1.29, "slope_cm-1_per_GPa": 4.5, "kinetic_energy_and_motion": "N 48%, O 40%"}, {"frequency_cm-1": 653, "symmetry": "B2", "allowed_in": "Raman and infrared", "gruneisen_parameter": 1.26, "slope_cm-1_per_GPa": 4.8, "kinetic_energy_and_motion": "N 42%, Al 39%, O 19%; stretches Al–O and Al–N"}, {"frequency_cm-1": 662, "symmetry": "A1", "allowed_in": "Raman and infrared", "gruneisen_parameter": 1.31, "slope_cm-1_per_GPa": 5.0, "kinetic_energy_and_motion": "O 61%, Al 21%, N 18%; stretches Al–O"}, {"frequency_cm-1": 696, "symmetry": "B2", "allowed_in": "Raman and infrared", "gruneisen_parameter": 0.97, "slope_cm-1_per_GPa": 3.9, "kinetic_energy_and_motion": "O 55%, N 40%; stretches Al–O"}, {"frequency_cm-1": 702, "symmetry": "A1", "allowed_in": "Raman and infrared", "gruneisen_parameter": 1.05, "slope_cm-1_per_GPa": 4.3, "kinetic_energy_and_motion": "N 70%, Al 18%"}, {"frequency_cm-1": 768, "symmetry": "A2", "allowed_in": "Raman", "gruneisen_parameter": 1.56, "slope_cm-1_per_GPa": 6.9, "kinetic_energy_and_motion": "N 67%, Al 33%; stretches Al–N"}, {"frequency_cm-1": 779, "symmetry": "B1", "allowed_in": "Raman and infrared", "gruneisen_parameter": 1.52, "slope_cm-1_per_GPa": 6.8, "kinetic_energy_and_motion": "N 69%, Al 31%; stretches Al–N"}], "bulk_modulus_GPa": 172, "percent_change_of_axes_for_1_percent_of_volume": {"a": 0.33, "b": 0.35, "c": 0.32}}, "structure": {"cell": {"a": 3.146, "b": 5.514, "c": 5.084}, "sites": [["Zn", "2a", 0, 0.1504, 0], ["Al", "2b", 0.5, 0.3352, 0.4872], ["O", "2b", 0.5, 0.3609, 0.8456], ["N", "2a", 0, 0.1899, 0.3849]], "relaxed_in": "r²SCAN", "starting_structure": "a calculated one from the Open Quantum Materials Database"}, "ground_state": {"method": "r²SCAN", "program": "dft", "energy_above_hull_meV_per_atom": 0, "magnetic_order": "none"}, "notes_on_the_results": {"notes": ["A separate calculation of its harmonic spectrum, by frozen waves, found no imaginary mode at its own wavevectors."]}, "run_times": {"this_property": ["r²SCAN relaxation in a fixed cell, 6 runs (8 atoms, 450 k-points): from 7 s (1 step) to 13 s (5 steps) on 16 vCPUs (AMD EPYC), summing to 55 s.", "r²SCAN DFPT Γ-point phonons with their ground state, 3 runs (8 atoms, 168 k-points): 11 to 13 s each on 16 vCPUs (AMD EPYC), summing to 35 s.", "Together these used 24 vCPU-minutes."]}}